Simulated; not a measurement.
{"formula": "CaAcOsO6", "space_group": "P312", "property": "band gap", "method": {"name": "HSE06, without phonons or spin–orbit coupling", "program": "dft", "known_error": "In our one test on a magnet of a 4d or 5d metal HSE06's gap was about 2 eV wider than the measured one, and in 44 magnetic insulators of 3d metals it missed by 0.7 eV on average."}, "notes": ["The least direct gap is taken within one spin.", "HSE06's band edges were sought on its k-mesh, at points where the ground state's bands lie at or near their edges, and where its own levels pointed to a narrower gap. So a place that symmetry doesn't fix is usually taken from those bands, and is only rough.", "HSE06 with spin–orbit coupling isn't set up here for magnets.", "Spin–orbit coupling, which is left out, may change this gap.", "An atomic sphere holds only a third to three quarters of a 4d or 5d ion's spin.", "Coordinates of k are in the reciprocal axes of the conventional cell.", "The remaining notes are on the crystal's structure and ground state.", "Without a U, r²SCAN can turn an insulating oxide or halide with moments into a metal.", "The magnetic orders were compared without spin–orbit coupling, which is strong on Os, and can change which is lowest.", "r²SCAN can give a metal moments that are too large, or that the real one lacks, and can choose the wrong order."], "caution": "Some of these results are doubtful; see the notes after them.", "values": {"band_gap_eV": 0.75, "gap_type": "indirect", "valence_top_at": "near k = (0.4, 0.2, 0.17)", "conduction_bottom_at": "Γ", "least_direct_gap_eV": 0.9, "least_direct_gap_at": "Γ", "band_gap_with_spin_orbit_eV": null, "sizes_of_the_largest_moments_within_atomic_spheres_μB": {"Os": 0.44}}, "structure": {"cell": {"a": 5.555, "c": 5.151}, "sites": [["Ca", "1a", 0, 0, 0], ["Ac", "1d", "1/3", "2/3", 0.5], ["Os", "1e", "2/3", "1/3", 0], ["O", "6l", 0.388, 0.0564, 0.7902]], "relaxed_in": "r²SCAN", "starting_structure": "a calculated one from the Alexandria database"}, "ground_state": {"method": "r²SCAN", "program": "dft", "energy_above_hull_meV_per_atom": 33, "band_gap_eV": 0.0, "band_gap_with_spin_orbit_eV": 0.0, "magnetic_order": "ferromagnetic"}, "notes_on_the_results": {"notes": ["Both edges belong to the majority spin.", "HSE06's state is the lower of two that were found with the d or f orbitals filled differently, by 25 meV per atom.", "HSE06 can hold up moments and open a false gap in a compound of a 4d or 5d metal that is really a metal, as many ruthenates and molybdates are.", "The structure was relaxed as a metal's, since r²SCAN leaves it no gap.", "The remaining notes are on the crystal's structure and ground state.", "The Os ions lie on a symmetry axis and, by a rough count from the net moment, may have their d level partly filled. Uniform strains that split it led to no clearly lower state, but no run started from a Jahn–Teller distortion that alternates from ion to ion. So r²SCAN could have missed a gap that needs such a distortion, or an order of the orbitals or charges.", "Spin–orbit coupling takes the ground state's density of states at the Fermi level from 0.55 to 0.43 per eV per atom."]}, "run_times": {"this_property": ["HSE06 single point with band energies (9 atoms, 150 k-points, bands at 9 k-points, spin-polarised): 24 min on 16 vCPUs (Intel Xeon).", "PBEsol+U single point, 6 runs (9 atoms, 3×3×3 k-mesh, spin-polarised): 19 to 20 s each on 4 vCPUs (Intel Xeon), summing to 1.9 min.", "PBEsol+U search for the lowest filling of the orbitals (9 atoms, 3×3×3 k-mesh, spin-polarised, light settings): 4.8 min on 4 vCPUs (Intel Xeon).", "HSE06 single point with band energies, 2 runs (9 atoms, 150 k-points, spin-polarised): 3.1 min (bands at 10 k-points) and 4.0 min (bands at 9 k-points) on 16 vCPUs (Intel Xeon).", "Together these used 8.8 vCPU-hours."]}}